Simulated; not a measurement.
{"formula": "BiIrS", "space_group": "P2_1/c", "property": "electric field gradients and quadrupole couplings", "method": {"name": "r²SCAN", "program": "dft", "known_error": "These runs use's own PAW data, which differ from the ground state's."}, "notes": ["Spin–orbit coupling is left out, which can move the gradients at and beside Bi and Ir. In our tests it moved some heavy elements' by next to nothing, and Bi's in Bi₂Se₃ by over half.", "The remaining notes are on the crystal's structure and ground state.", "Without spin–orbit coupling, the gap in r²SCAN of a compound of Pb, Bi or Po can be far wider than the real one, as it is in PbTe and Bi₂Te₃."], "structure": {"cell": {"a": 6.408, "b": 6.178, "c": 6.413, "beta": 104.47}, "sites": [["Bi", "4e", 0.1495, 0.1287, 0.3547], ["Ir", "4e", 0.2779, 0.5219, 0.2612], ["S", "4e", 0.3626, 0.6242, 0.6418]], "relaxed_in": "r²SCAN", "starting_structure": "a calculated one from the Alexandria database"}, "values": {"sites": {"Bi": {"Vzz_1e21_V_per_m2": 92.9, "asymmetry": 0.16, "Vzz_axis": "towards a neighbouring S", "isotope": "209Bi", "quadrupole_coupling_size_MHz": 948, "highest_NQR_line_MHz": 158}, "Ir": {"Vzz_1e21_V_per_m2": -6.56, "asymmetry": 0.65, "isotope": "191Ir", "quadrupole_coupling_size_MHz": 129, "highest_NQR_line_MHz": 69.1}, "S": {"Vzz_1e21_V_per_m2": -2.92, "asymmetry": 0.37, "isotope": "33S", "quadrupole_coupling_size_MHz": 4.9, "highest_NQR_line_MHz": 2.5}}}, "ground_state": {"method": "r²SCAN", "program": "dft", "energy_above_hull_meV_per_atom": 31, "magnetic_order": "none"}, "notes_on_the_results": {"notes": ["The gradients are for atoms at rest. Vzz is the tensor's principal value of largest size. A coupling is the size of eQVzz/h, for the isotope's tabulated quadrupole moment Q (Stone, IAEA, INDC(NDS)-0833, 2021, and for Bi arXiv:2503.19488).", "By Löwdin's projections in the DFT code, Bi's p orbital along the axis of Vzz holds 0.76 electrons, and the two across it 1.14 each on average. These counts move charge from anions to cations, so they compare only between sites with like neighbours, and to about 0.03 electron. In our tests such counts followed large changes of a gradient, but not always those of about 10%.", "The gradient at Ir is less sure than the known error says.", "The remaining notes are on the crystal's structure and ground state.", "The crystal lies 31 meV per atom above another structure of this formula, one from the Materials Project in space group P2_13."]}, "run_times": {"this_property": ["r²SCAN single point with electric field gradients (12 atoms, 150 k-points): 66 s on 4 vCPUs (Intel Xeon).", "r²SCAN single point (12 atoms, 150 k-points): 31 s on 4 vCPUs (Intel Xeon).", "Together these used 6.5 vCPU-minutes."]}}